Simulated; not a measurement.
{"formula": "Ga5As3S3", "space_group": "Pmm2", "property": "point defect", "of": {"defect": "interstitial As"}, "method": {"name": "r²SCAN supercell at one k-point, searched from several starting structures in PBEsol, corrected for its size, and set against HSE06's band edges", "program": "VASP 6.6.1, with our DFT code for the band edges and the permittivity, and pydefect 0.10.1 for the correction"}, "notes": ["Charges from −1 to −3 were calculated, in a supercell of 55 atoms whose images lie 9.6 Å apart. There, at one mean-value k-point, away from Γ, VASP relaxed 13 defect structures with PBEsol, and then, with r²SCAN, the best at each charge that the defect held. A relaxation stops, often at its first step in the second functional, once it is predicted to gain under 4 meV more in the first or 8 meV in the second, and that gain is counted. One that runs out of steps may have up to 50 meV left. The size correction (after Kumagai and Oba) uses a static permittivity of 10.2 to 12.7 by axis.", "Only its likeliest places were calculated, so a lower one may have been missed. Only the nearest neighbours are listed, so longer bonds may be left out.", "The remaining notes are on the crystal's structure and ground state.", "The gap in r²SCAN is typically 20 to 30% too narrow, by our tests."], "caution": "Some of these results are doubtful; see the notes after them.", "values": {"host_band_gap_eV": 1.71, "stable_charges": null, "transition_levels": [{"charges": "0/-1", "above_valence_band_eV": null, "below_conduction_band_eV": null}], "formation_energy_with_fermi_level_at_valence_band_top_eV": {"0": null, "-1": 3.23}, "formation_energy_with_fermi_level_in_mid_gap_eV": null, "growth_for_these_energies": {"favours_the_defect": "most", "chemical_potentials_from_elements_at_0_K_eV": {"As": 0.0}, "in_equilibrium_with": ["the phases into which the crystal would decompose, in its place", "elemental As"]}, "opposite_growth": {"chemical_potentials_from_elements_at_0_K_eV": {"As": -0.31}, "in_equilibrium_with": ["the phases into which the crystal would decompose, in its place", "solid GaAs from the Materials Project", "solid Ga₂S₃ from the Materials Project", "solid GaS from the Materials Project"], "adds_to_formation_energy_eV": 0.31}}, "structure": {"cell": {"a": 3.884, "b": 11.606, "c": 5.577}, "sites": [["Ga", "1a", 0, 0, 0], ["Ga", "2g", 0, 0.3454, 0.0274], ["Ga", "2h", 0.5, 0.1748, 0.5042], ["As", "1c", 0.5, 0, 0.2597], ["As", "2g", 0, 0.1767, 0.7627], ["S", "1b", 0, 0.5, 0.7964], ["S", "2h", 0.5, 0.3401, 0.2738]], "relaxed_in": "r²SCAN", "starting_structure": "a calculated one, made by putting other elements into a structure from the Materials Project or the Crystallography Open Database and relaxing it with the learned potential PET-OMat"}, "ground_state": {"method": "r²SCAN", "program": "our DFT code", "energy_above_hull_meV_per_atom": 20, "magnetic_order": "none"}, "notes_on_the_results": {"notes": ["Aligned by the mean electrostatic potential, HSE06's valence-band top lies 0.19 eV below r²SCAN's, and its conduction-band bottom 0.23 eV above r²SCAN's, whose gap is 1.29 eV with the supercell's settings. Unless it is said below, a deep level stays put while those edges move, so its depth changes by that edge's shift.", "The level (0/−1) isn't settled: at a charge of 0, the search for a trapped hole found only one that has at most a quarter of its orbital on any one atom, and whose depth this method can't give. Such a carrier can still be a small polaron that one atom shares with its neighbours. By r²SCAN or r²SCAN+rVV10, with the self-interaction taken out, most that we examined had over two thirds of their orbital on seven atoms. It isn't known whether the defect can turn positive.", "At a charge of −1, it has 1 S at 2.21 Å and 2 Ga at 2.39 Å, and one S atom has moved 1.8 Å away from it.", "These energies put the crystal 20 meV per atom above its competing phases of other formulas, which is within the functional's error, so it is taken as level with them, which narrows the chemical potentials' range or fixes them.", "These further numbers aren't settled. At a charge of 0 the search for a trapped hole found one that is bound by 0.65 eV, but only 23% of it lies on its leading atom. The distortion that traps the hole costs 0.68 eV, so that its light would peak at 0.38 eV.", "A separate search, for the crystal's doping limits, found this defect lower, with a formation energy at the valence-band top of 0.48 eV at a charge of +3, 1.02 eV at +2 and 1.38 eV at +1. So which charges are stable isn't settled, nor is any level or energy that this undercuts.", "These numbers aren't settled, and are only for information. The charges that came out stable are 0 and −1. With the Fermi level at the valence-band top, the formation energy came out at 3.20 eV or less at a charge of 0. A bound isn't a run's energy, but that of the next charge with a weakly bound carrier added. In mid-gap the formation energy came out at 2.38 eV.", "With the Fermi level at the valence-band top, the formation energy is 7.04 eV at a charge of −2 and 8.25 eV at −3. By these runs those charges are never stable, and in a larger cell the defect may not keep them."], "on_the_method": {"known_error": "This sort of defect wasn't checked systematically, but donors' levels deeper than 0.1 eV were 0.4 eV from measured ones on average, and anion vacancies' 0.6 eV; formation energies were 0.5 eV off for Schottky and Frenkel pairs, nearly all in halides, and a like calculation of neutral oxygen vacancies was 0.8 eV off."}}, "run_times": {"this_property": ["Our DFT code, r²SCAN single point (11 atoms, 32 k-points): 12 s on 4 vCPUs (Intel Xeon).", "Our DFT code, HSE06 single point with band energies (11 atoms, 64 k-points, bands at 4 k-points): 1.8 min on 16 vCPUs (AMD EPYC).", "Our DFT code, r²SCAN single point with band energies (11 atoms, 72 k-points, bands at 4 k-points): 20 s on 4 vCPUs (Intel Xeon).", "Our DFT code, r²SCAN DFPT Γ-point phonons, permittivity and Born charges with their ground state (11 atoms, 100 k-points, further k-points of its own for the field's response): 2.2 min on 16 vCPUs (Intel Xeon).", "pydefect, finite-size charge corrections, 21 runs: 2 to 6 s each on 4 vCPUs (AMD EPYC), summing to 64 s.", "Its runs, timed or not, include those on the perfect crystal, and any on an element, but not those behind its hull of competing phases."]}}